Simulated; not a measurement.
{"step": "HfHCp(NH)* → HfCp(NH)* + H*", "abbreviations": {"Cp": "cyclopentadienyl, C5H5"}, "face": "HfN(100)", "about": "Part of a network of reactions for the thermal atomic layer deposition of HfN on itself. The slab was cut from the crystal at rev-vdW-DF2's lattice (a = 4.529 Å), and is 6.9 Å thick, with its lowest 50% of atoms held and Hf and N outermost. In rev-vdW-DF2 it had the lowest surface energy of 6 endings with the film's own formula, of 6 low-index faces that aren't polar, each in its smallest cell. In rev-vdW-DF2's tests of this slab with Cl, CO and an adatom, a finer k-mesh than the energies' moved an energy of adsorption by up to 0.02 eV (1.1%), a wider cell (where the site was the same) by 0.01 eV (0.6%), and more held layers by 0.07 eV (3.0%), where the percentages are of those energies' mean size. Its low work function can bring the program's warning of density in the vacuum, but 7.5 Å more vacuum moved the energies of NH₃, NH₂ and Br by at most 0.001 eV (0.1% of their binding). Vibrations are taken on a rigid slab, so by the reduced mass the stretch of a bond to one of its N, other than H's, can be a quarter or more too low.", "method": "Plane-wave PAW DFT in our DFT code. rev-vdW-DF2 made the structures and vibrations, from starts that learned potentials proposed, and r²SCAN+rVV10, optB88-vdW and RPBE are single points on those structures. optB88-vdW is close kin to rev-vdW-DF2, so their agreement shows little, and RPBE has no dispersion, so it binds large fragments too weakly. A star marks what is adsorbed. Each fragment is alone in its cell on a clean face, where a film that grows is crowded and rough. Energies are electronic, with no zero-point energy unless they say so. The slab is Hf40N40, with its lowest 40 atoms held, in a cell of 1.03 nm² by 25 Å, with a dipole correction. Its k-mesh is 2×2 shifted for structures and 3×3 for energies, which are extrapolated from a Gaussian smearing of 0.2 eV. Each energy had a search for lower electronic states. rev-vdW-DF2's also tested for a magnet, and the other methods have spin only where it found one. Wavenumbers are with the slab held still, so by the reduced mass the stretch of a bond to one of its atoms is too low, by up to about half where that atom is much the lighter. Reactants and products are each at their lowest found, and apart, from runs that aren't among those timed here. Atoms count as bonded within 1.22 times the sum of their covalent radii plus 0.1 Å, and hollows of different stacking aren't told apart.", "search": "The learned potential PET-MAD began 18 scans and 40 guesses with the bonds half made, and refined the lowest, which it also tried at 24 other places. Another learned potential climbed from 32 copies of the lowest tops. DFT tried 2 of the lowest paths, and a lower one may exist. Moves between sites and conformers are taken to be faster than the step. One calculator jumped between all these structures, which is the likely cause of any warning on its trajectory's energy.", "known_errors": ["Against 15 barriers of small molecules on Ru, Rh, Ir and NiAl, derived from measurements (three are those of functionals that match molecular beams, one of them RPBE), the mean absolute error was 0.41 eV (46% of the mean size) in rev-vdW-DF2, 0.50 (55%) in r²SCAN+rVV10, 0.35 (39%) in optB88-vdW and 0.16 (18%) in RPBE. On average rev-vdW-DF2 put the 7 from the gas 0.56 eV (77%) too low, the 5 splittings on the surface 0.29 eV (31%) too low and the 3 recombinations 0.28 eV (22%) too high. In rev-vdW-DF2, 29 differences between them of over 0.2 eV (0.87 on average) were 58% off, and 86% had the right sign. So rev-vdW-DF2 missed our pass mark (0.2 eV and 25%, with differences under 50% off and 85% right in sign). RPBE met it. Trends between faces are barely tested. No measured case had a halogen, a precursor or a large ligand, or was on Mo or a silicide.", "In all 26 whole reactions that were checked against tabulated enthalpies (of metal halides, carbonyls and RuO₄), all four methods put the way from the gaseous precursor to the film too far uphill, by a mean 1.6 to 1.9 eV a molecule (47% to 57% of the mean size). Their spread doesn't show this error, and how it's shared among the steps is unknown.", "A random 162 steps were searched again on PET-MAD alone, about three times as hard and from another seed. In rev-vdW-DF2 its top was over 0.1 eV lower (about 14% of a typical barrier) in 24, and that much higher in 11. Only 10 of the lower ones were converged saddles that lead to the products, and those were at most 0.5 eV lower.", "As a test of the program alone, VASP made r²SCAN+rVV10 single points on the same structures for 1099 steps of smaller fragments without spin. Its barriers differed from our DFT code's by a mean 0.004 eV (0.6% of their mean size), and by at most 0.03."], "outcome": "The top is a saddle that was converged on DFT's forces, with a negative curvature along its mode. DFT relaxations from its two sides gave the structures before and after it. Those could stop at 0.05 eV/Å, so either may be a shelf and no true minimum.", "top_above_the_reactants_eV": {"rev-vdW-DF2": 1.19, "r²SCAN+rVV10": 1.17, "optB88-vdW": 1.14, "RPBE": 1.18, "range": "0.05 eV, 4% of their mean size (0.05 eV without RPBE)"}, "reaction_energy_eV": {"rev-vdW-DF2": 0.77, "r²SCAN+rVV10": 0.64, "optB88-vdW": 0.69, "RPBE": 0.67, "range": "0.13 eV, 19% of their mean size (0.13 eV without RPBE)", "signs": "agree"}, "rates": {"about": "By transition-state theory, at kT/h over the highest in free energy of the top and the two sides, with no tunnelling, diffusion or count of equivalent paths. Where two fragments meet, a constant is per site, and is to be multiplied by both coverages. The adsorbate's atoms vibrate harmonically on a rigid slab, with imaginary modes and those under 50 cm⁻¹ raised to that, which understates the entropy of what is loosely bound.", "°C": [200, 300, 400], "forward": {"rev-vdW-DF2_zero_point_change_to_the_top_eV": -0.08, "rev-vdW-DF2_prefactor_over_the_top_at_300_°C_per_s": "1.1e+13", "log10_rate_constant_per_s": {"rev-vdW-DF2": [1.1, 3.3, 4.8], "r²SCAN+rVV10": [1.3, 3.4, 4.9], "optB88-vdW": [1.6, 3.6, 5.1], "RPBE": [1.2, 3.3, 4.8], "range": [0.5, 0.3, 0.3], "range_without_RPBE": [0.5, 0.3, 0.3]}}, "backward": {"rev-vdW-DF2_zero_point_change_to_the_top_eV": -0.02, "rev-vdW-DF2_prefactor_over_the_top_at_300_°C_per_s": "6.8e+12", "log10_rate_constant_per_s": {"rev-vdW-DF2": [8.5, 9.3, 9.8], "r²SCAN+rVV10": [7.4, 8.4, 9.1], "optB88-vdW": [8.1, 9.0, 9.6], "RPBE": [7.6, 8.5, 9.2], "range": [1.1, 0.9, 0.7], "range_without_RPBE": [1.1, 0.9, 0.7]}}}, "in_rev-vdW-DF2": {"apart": {"HfHCp(NH)*": "Hf to 4 Hf and 1 N; H to 1 Hf; N to 1 Hf", "HfCp(NH)*": "Hf to 4 Hf and 1 N; C to 1 Hf; N to 1 Hf", "H*": "H to 1 Hf"}, "along_the_path": {"before": {"eV_against_the_top_on_the_structures_mesh": -1.13, "parting_Hf1–H12_Å": 1.93, "bonded": "Hf to 4 Hf and 1 N; H to 1 Hf; N to 1 Hf"}, "top": {"eV_against_the_top_on_the_structures_mesh": 0.0, "parting_Hf1–H12_Å": 3.38, "bonded": "Hf to 4 Hf and 1 N; H to 1 Hf; N to 1 Hf"}, "after": {"eV_against_the_top_on_the_structures_mesh": -0.11, "parting_Hf1–H12_Å": 3.9, "bonded": "Hf to 4 Hf and 1 N; H to 2 Hf; N to 1 Hf"}}, "at_the_top": {"bonds_to_the_slab_Å": {"Hf1–N(s)": [2.12], "Hf1–Hf(s)": [3.08, 3.11, 3.19, 3.26], "H12–Hf(s)": [1.98], "N13–Hf(s)": [2.11]}, "own_bonds_Å": {"Hf1–C2": 2.54, "Hf1–C4": 2.53, "C2–C4": 1.41, "Hf1–C6": 2.54, "C4–C6": 1.43, "Hf1–C8": 2.54, "C6–C8": 1.42, "Hf1–C10": 2.54, "C2–C10": 1.43, "C8–C10": 1.43, "Hf1–N13": 2.01}, "bader_charge_e": -0.84, "bader_charges_e": {"Hf1": 1.51, "C2": -0.14, "C4": -0.15, "C6": -0.15, "C8": -0.15, "C10": -0.27, "N13": -1.47}, "work_function_eV": {"clean": 2.87, "with_it": 3.33}, "d_band_centre_of_the_bonded_atoms_when_clean_eV": 1.44, "largest_move_of_a_slab_atom_Å": 0.26, "wavenumbers_cm-1": "378i 46 61 71 88 93 138 159 237 256 280 419 442 584 593 596 619 730 740 757 765 821 827 855 857 987 990 1042 1050 1104 1237 1276 1339 1349 1408 1417 3001 3124 3137 3149 3154 3442", "structure_Å": "Hf1 0.00 0.00 2.13; C2 -1.20 1.79 3.47; H3 -0.96 2.83 3.26; C4 -0.55 0.96 4.41; H5 0.28 1.25 5.04; C6 -1.16 -0.33 4.36; H7 -0.87 -1.20 4.95; C8 -2.19 -0.30 3.39; H9 -2.86 -1.12 3.14; C10 -2.22 1.02 2.83; H11 -3.02 1.43 2.21; H12 0.72 3.28 1.71; N13 1.85 -0.79 2.20; H14 2.49 -1.07 2.94; Hf(s) 1.09 2.26 0.05; Hf(s) 2.15 -0.92 0.12; Hf(s) -2.00 1.13 -0.08; Hf(s) -0.98 -2.02 -0.03; N(s) 0.10 0.11 0.01"}}, "run_times": ["a search for a fragment's poses with the learned potential PET-MAD (94 atoms): 823 s on 16 vCPUs (Intel Xeon).", "a search for a step's saddles with the learned potential PET-MAD (94 atoms): 1,196 s on 16 vCPUs (AMD EPYC).", "rev-vdW-DF2 search for a saddle and its ends in our DFT code, with the learned potential PET-MAD choosing the steps (94 atoms): 1,734 s on 16 vCPUs (Intel Xeon).", "rev-vdW-DF2 relaxation of a slab in our DFT code (80 atoms): 41 s on 16 vCPUs (AMD EPYC).", "rev-vdW-DF2 single point on a slab in our DFT code, with a search for lower electronic states, 3 runs (80 to 94 atoms): 50 to 779 s each on 16 vCPUs (AMD EPYC, Intel Xeon).", "r²SCAN+rVV10 single point on a slab in our DFT code, with a search for lower electronic states, 2 runs (80 to 94 atoms): 185 to 763 s each on 16 vCPUs (AMD EPYC, Intel Xeon).", "optB88-vdW single point on a slab in our DFT code, with a search for lower electronic states, 2 runs (80 to 94 atoms): 68 to 118 s each on 16 vCPUs (AMD EPYC).", "RPBE single point on a slab in our DFT code, with a search for lower electronic states, 2 runs (80 to 94 atoms): 60 to 69 s each on 16 vCPUs (AMD EPYC).", "searches for saddles and their ends with a learned potential, and not DFT (94 atoms): 26 s on one shared H100.", "rev-vdW-DF2 force constants of an adsorbate by finite differences in our DFT code, 3 runs (94 atoms): 428 to 595 s each on 16 vCPUs (AMD EPYC)."]}